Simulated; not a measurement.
{"formula": "ScSn2", "space_group": "I4_1/amd", "property": "surface energy and work function", "of": {"face": "(0 0 1)", "terminations": ["2 Sn, with Sc at 2.38 Å beneath it as cut", "Sc, with Sn at 0.52 Å beneath it as cut"]}, "method": {"name": "r²SCAN on a slab", "program": "dft", "known_error": "In our r²SCAN tests, work functions were 0.2 eV too low on average and up to 0.7 (37 faces of 16 crystals), and five elements' mean surface energies within 21% of measurement; compounds' are untested."}, "notes": ["The surface stress is rough: in our test on one face of a metal, it went from 0.8 to 1.9 N/m with the mesh and the thickness.", "The cut breaks 22.2 Sc–Sn (3.19 Å) and 22.2 Sn–Sn (3.59 Å) bonds per nm², for the two new faces together.", "The slab's two sides differ, so its energy and stress are their means, and any pair of numbers is in the order of the terminations.", "The slab is bare and stoichiometric. A learned potential (PET-OMat) chose its cut and starting positions, from which r²SCAN relaxed it, with its middle held. A reconstruction may have been missed, and no other thickness was tried.", "The values leave out spin–orbit coupling."], "structure": {"origin_choice": 2, "cell": {"a": 4.241, "c": 31.395}, "sites": [["Sc", "8e", 0, 0.25, 0.0491], ["Sn", "4a", 0, 0.75, 0.125], ["Sn", "4b", 0, 0.25, 0.375], ["Sn", "8e", 0, 0.25, 0.2174]], "relaxed_in": "r²SCAN", "starting_structure": "a measured one from the Crystallography Open Database", "slab": {"atoms": 12, "thickness_A": 15.7, "surface_cell": {"a": 4.24, "b": 4.24, "gamma": 90.0}}}, "values": {"mean_surface_energy_J_per_m2": 0.8, "work_function_eV": [4.54, 3.31], "mean_tensile_surface_stress_averaged_over_directions_N_per_m": 0.5, "outer_atoms_move_out_from_slab_middle_A": [{"Sn": {"least": -0.27, "greatest": 0.29}}, {"Sc": -0.39}]}, "ground_state": {"method": "r²SCAN", "program": "dft", "energy_above_hull_meV_per_atom": 0, "magnetic_order": "none"}, "run_times": {"this_property": ["The learned potential PET-OMat, first guess at the structure, which DFT may not use (12 atoms): 22 s on 4 vCPUs (AMD EPYC).", "The learned potential PET-OMat, screening and relaxations of candidate slabs, 3 runs (at most 112 atoms): from 83 s (1 face) to 6.1 min (14 faces) on 16 vCPUs (AMD EPYC), summing to 9.0 min.", "r²SCAN relaxation in a fixed cell, 4 runs (cell with vacuum): from 13 s (12 atoms, 81 k-points, 4 steps) to 2.6 min (36 atoms, 27 k-points, 10 steps) on 16 vCPUs (AMD EPYC), summing to 5.6 min.", "r²SCAN single point, 7 runs: from 17 s (12 atoms, 169 k-points, cell with vacuum) to 1.8 min (36 atoms, 52 k-points, cell with vacuum) on 16 vCPUs (AMD EPYC), summing to 6.8 min.", "Together these used 5.7 vCPU-hours.", "These runs were for 4 cuts of its faces together."]}}